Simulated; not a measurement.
{"material": "amorphous Si₆₄B₃₆ at 2.424 g/cm³", "nominal_atomic_percent": {"B": 36.0, "Si": 64.0}, "how_its_cells_were_made": "Learned potentials (NEPs) cooled 6 melts of about 100 atoms (starting temperature 2300 to 2800 K) at 4.9 to 24 K/ps, at the stated density. Of several coolings of each, the amorphous one of lowest energy was annealed by the learned potential PET-MAD. The amorphous ones were 6 from NEP89. VASP, in r²SCAN+rVV10 without spin, then relaxed each glass's atoms at 0 K. Springs hindered gas molecules from forming while it was hot. The density is an input. So fast a quench leaves far more dangling bonds than a real film has, and the composition may really crystallise or unmix.", "cell": "Number 3 of 6. One cell's values scatter about the glass's.", "atoms_in_the_cell": {"B": 36, "Si": 64}, "structure": {"method": "A learned potential's quench, last relaxed in r²SCAN+rVV10 by our DFT code.", "cubic_cell_side_angstrom": 11.442, "positions_angstrom": {"B": [[4.62, 2.62, 10.21], [0.71, 1.14, 6.74], [3.48, 1.63, 9.21], [0.5, 1.51, 3.03], [9.28, 3.3, 10.26], [7.52, 3.56, 9.87], [1.69, 7.99, 8.4], [1.65, 0.85, 1.93], [9.63, 4.23, 4.03], [8.5, 1.21, 8.6], [6.86, 7.09, 7.97], [10.25, 1.37, 2.37], [10.27, 0.36, 0.92], [8.61, 2.99, 8.62], [9.92, 2.04, 9.27], [7.23, 1.16, 0.17], [7.22, 0.7, 9.92], [10.51, 0.7, 5.98], [3.72, 5.77, 7.35], [0.15, 1.48, 1.24], [7.04, 2.17, 8.86], [8.56, 9.44, 4.77], [1.6, 8.18, 4.92], [11.19, 2.24, 5.93], [7.88, 10.08, 6.19], [1.9, 1.31, 9.82], [2.58, 6.63, 8.13], [2.84, 5.1, 8.85], [1.42, 11.34, 3.36], [11.38, 5.49, 0.9], [7.36, 7.04, 9.61], [6.32, 2.23, 10.45], [10.56, 3.74, 5.51], [9.89, 9.85, 3.7], [3.18, 1.81, 10.87], [3.03, 7.33, 4.4]], "Si": [[10.22, 6.87, 7.51], [9.51, 7.78, 4.29], [4.33, 4.81, 10.2], [3.43, 1.51, 1.38], [0.15, 6.78, 4.47], [6.71, 8.77, 4.05], [1.11, 2.59, 11.21], [1.31, 10.88, 10.06], [0.41, 2.06, 8.55], [3.1, 3.66, 4.32], [1.93, 5.77, 1.02], [2.45, 0.0, 6.34], [7.39, 2.09, 5.65], [11.14, 10.57, 7.08], [0.95, 8.71, 1.43], [7.73, 7.04, 2.59], [10.81, 7.35, 0.31], [5.95, 5.58, 4.62], [6.84, 1.82, 3.41], [9.55, 8.94, 6.57], [6.66, 10.21, 9.68], [2.71, 9.04, 9.78], [7.29, 9.08, 7.74], [11.34, 8.09, 9.41], [6.65, 5.33, 10.3], [4.93, 7.62, 5.13], [9.29, 0.58, 10.58], [5.19, 5.88, 2.4], [7.96, 3.0, 0.48], [11.18, 5.01, 2.88], [0.77, 3.18, 4.13], [4.5, 4.38, 6.1], [2.9, 7.87, 0.41], [8.63, 0.42, 6.74], [10.69, 4.72, 10.61], [6.98, 5.12, 1.17], [4.65, 9.65, 8.62], [8.12, 6.03, 6.83], [3.39, 11.35, 4.08], [3.15, 3.72, 0.5], [4.47, 1.95, 3.41], [9.33, 6.54, 9.73], [5.05, 8.1, 1.33], [2.22, 6.41, 5.99], [0.15, 5.24, 6.5], [8.8, 3.7, 6.69], [10.75, 0.21, 4.1], [3.8, 3.4, 8.31], [5.76, 2.08, 7.26], [4.2, 0.38, 7.81], [10.57, 10.29, 9.36], [6.84, 8.37, 11.08], [6.96, 0.05, 1.86], [1.59, 9.22, 6.72], [5.21, 10.07, 2.73], [8.93, 2.8, 2.81], [0.53, 9.43, 3.64], [0.88, 4.4, 8.77], [9.15, 10.53, 1.97], [8.29, 5.62, 4.51], [8.78, 8.38, 0.98], [0.68, 10.9, 0.79], [2.98, 5.73, 3.13], [5.0, 7.55, 7.45]]}}, "density": {"method": "It's an input.", "g_per_cm3": 2.42}, "pressure": {"method": "The static pressure at that density, in r²SCAN+rVV10 by our DFT code.", "known_error": "It was within 1.5 GPa of VASP's in 19 films. It depends on the quench, and isn't a prediction of a deposited film's stress.", "gpa": -1.0}, "thermal_conductivity": {"method": "Calculated by the harmonic theory of Allen and Feldman, in r²SCAN+rVV10 without spin, by our plane-wave PAW DFT code. That relaxed the cell's atoms again at its volume, to 0.003 eV/Å, and found its force constants by perturbation theory, at 500 eV and the k-point (¼, ¼, ¼). They were interpolated to 4×4×4 wavevectors. The long-ranged forces of the Born charges are left out in this cell, where the filled and empty levels at that k-point, which may be a defect's, lie within 0.5 eV, and the levels there are smeared by 0.05 eV. A mode's diffusivity sums its couplings to the others by the heat flux, and we gave that sum's delta function a Gaussian's standard deviation of 1.2 meV, which is four spacings of the lower half of the modes. The modes have Bose–Einstein statistics, and the structure is frozen at every temperature. Anharmonicity, the long free paths of sound waves, any electrons' heat and a film's interfaces are left out.", "known_error": "It failed its check, and can read far too low. For 17 films of silicon nitride, silicon and carbon at room temperature, it gave a median 0.7 of the measured value, and 0.4 to 1.0 for eight in ten. It told them apart no better than one constant does. Hydrogenated silicon came out at a third of the measured value, and a bulk diamond-like carbon at under a tenth. Three carbon films read 0.8 to 1.5 at room temperature, and 0.4 to 0.9 at 100 K.", "cautions": ["Some of these results are doubtful; see the notes after them."], "at_300_k_w_per_m_k": 0.722, "along_x_y_and_z_at_300_k_w_per_m_k": [0.765, 0.656, 0.743], "by_temperature_w_per_m_k": {"100 K": 0.408, "150 K": 0.553, "200 K": 0.638, "250 K": 0.689, "300 K": 0.722, "400 K": 0.758, "500 K": 0.777, "600 K": 0.788}, "notes_on_the_results": {"cautions": ["In this cell, halving or doubling the Gaussian changes the value at 100 K by 11%."]}}, "run_times": ["r²SCAN+rVV10 relaxation, perturbation theory and Allen–Feldman sums in our DFT code (100 atoms): 629 s on 16 vCPUs (AMD EPYC)."]}